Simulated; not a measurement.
{"formula": "Ce3Nd5N8", "space_group": "R-3m", "property": "magnetic ground state among collinear orders", "method": {"name": "r²SCAN", "program": "our DFT code", "known_error": "On compounds of Ce, Yb and the actinides in our tests, it told rightly whether a magnet has a net moment or is an antiferromagnet in 29 of 41, and gave moments to 30 of 43 that have no magnetic order. Its competing phases and elements may have used any of our builds. Put on one zero, their energies agreed within 0.13 meV per atom in nine of ten, but about one magnetic run in fifty ended in another state."}, "notes": ["The moments are spins alone, and a site's is that within a sphere whose radius is about 0.4 of its atom's shortest bond.", "Nd is calculated as trivalent, with its 4f electrons held in the core, so their moment and levels are left out. Its PAW file is pslibrary's, regenerated with an added f projector that was set by agreement with VASP.", "r²SCAN leaves the 4f electron of trivalent Ce at the Fermi level, which can make an insulator a metal. A partly filled 4f shell has several states in r²SCAN, and a calculation can end in one that is up to 0.1 eV per atom above the lowest.", "r²SCAN can give a metal moments that are too large, or that the real one lacks, and can choose the wrong order.", "The moment on Ce is the spin alone, without the orbital moment, which opposes the spin and is usually larger."], "caution": "Some of these results are doubtful; see the notes after them.", "structure": {"cell": {"a": 7.237, "c": 17.736}, "sites": [["Ce", "9d", 0.5, 0, 0.5], ["Nd", "3a", 0, 0, 0], ["Nd", "3b", 0, 0, 0.5], ["Nd", "9e", 0.5, 0, 0], ["N", "6c", 0, 0, 0.2468], ["N", "18h", 0.1639, 0.8361, 0.086]], "relaxed_in": "r²SCAN", "starting_structure": "a calculated one from the Alexandria database"}, "values": {"magnetic_order_without_the_4f_moments_of_Nd": "antiferromagnetic", "kind_of_order_is_decided_in_this_method": false, "net_moment_without_the_4f_moments_of_Nd_μB_per_formula_unit": 0.0, "site_moments_without_the_4f_moments_of_Nd_μB": {"Ce": [0.47, -0.47]}, "list_of_orders": [{"order": "the ground state's order (spins opposed in none of the Ce–Ce pairs at 3.62 Å and half at 6.27 Å)", "energy_meV_per_magnetic_atom": -0.2}, {"order": "parallel spins", "energy_meV_per_magnetic_atom": 0}, {"order": "spins opposed in 1/3 of the Ce–Ce pairs at 3.62 Å and half at 6.27 Å", "energy_meV_per_magnetic_atom": 7.4}, {"order": "spins opposed in 1/3 of the Ce–Ce pairs at 3.62 Å and 5/12 at 6.27 Å", "energy_meV_per_magnetic_atom": 9.0}]}, "ground_state": {"method": "r²SCAN", "program": "our DFT code", "energy_above_hull_meV_per_atom": 2}, "notes_on_the_results": {"notes": ["By their coarse meshes of k-points, the list's energies can be several meV off.", "The magnetic order is undecided, since the lowest states are too close to rank with confidence. One of them has a net moment of 1.7 μB per formula unit, and the values are for another. Spins are parallel out to 3.62 Å, and opposed in half of the Ce–Ce pairs at 6.27 Å and in half at 7.24 Å. The spins form alternating (001) layers, 5.9 Å apart.", "This is the lowest state found from nine collinear starts. The list's distances and energies, per Ce, are from rougher runs with fewer k-points, on the structure relaxed from parallel spins. With the full k-points, and relaxed only where that promised a gain, this state lies 1.2 meV per Ce below parallel spins. Relaxing this order promised next to no gain, so its structure is the one to which the parallel start relaxed. The list leaves out further states, from +14.6 up."]}}